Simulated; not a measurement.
{"formula": "La2Au4Ga3Sb", "space_group": "P-4m2", "property": "Mössbauer parameters", "of": {"nucleus": "121Sb"}, "method": {"name": "r²SCAN", "program": "dft", "known_error": "In our tests its isomer shifts missed 16 measured ones by 0.5 mm/s on average, and its quadrupole couplings missed 83 measured ones of various elements, three of them Sb's, by 10% in the median."}, "notes": ["The parameters are for atoms at rest. Velocities are for the γ ray of 37.13 keV. The coupling is eQVzz, for the ground level's tabulated quadrupole moment Q of −543 mb (Stone, IAEA, INDC(NDS)-0833, 2021).", "The isomer shift is against InSb, from the density at the nucleus by a straight line that is fitted to the measured shifts of 16 sites. In our tests that line put InSb itself at +0.47 mm/s, and not at zero. How well it ranks similar crystals hasn't been tested.", "Spin–orbit coupling is left out, which can move the gradients at and beside Au and Sb. In our tests it moved some heavy elements' by next to nothing, and Bi's in Bi₂Se₃ by over half."], "structure": {"cell": {"a": 4.48, "c": 10.921}, "sites": [["La", "2g", 0, 0.5, 0.2367], ["Au", "1a", 0, 0, 0], ["Au", "1b", 0.5, 0.5, 0], ["Au", "2g", 0, 0.5, 0.6481], ["Ga", "1c", 0.5, 0.5, 0.5], ["Ga", "2g", 0, 0.5, 0.8771], ["Sb", "1d", 0, 0, 0.5]], "relaxed_in": "r²SCAN", "starting_structure": "a calculated one from the Alexandria database"}, "values": {"sites": {"Sb": {"isomer_shift_mm_per_s": -0.42, "quadrupole_coupling_mm_per_s": 4.36, "Vzz_1e21_V_per_m2": -9.95, "asymmetry": 0, "Vzz_axis": "along c"}}}, "ground_state": {"method": "r²SCAN", "program": "dft", "energy_above_hull_meV_per_atom": 59, "magnetic_order": "none"}, "notes_on_the_results": {"notes": ["By Löwdin's projections, Sb's valence shell holds 1.63 s and 3.48 p electrons, of which the p orbital along the axis of Vzz holds 1.26 electrons, and the two across it 1.11 each on average. These counts move charge from anions to cations, so they compare only between sites with like neighbours, and to about 0.03 electron. In our tests an imbalance of under 0.2 electron followed the gradient poorly. In a few test crystals an s electron was worth about −19 mm/s of shift, and a p electron +1."]}, "run_times": {"this_property": ["r²SCAN single point with electric field gradients (10 atoms, 1,800 k-points): 31 s on 16 vCPUs (AMD EPYC).", "r²SCAN single point with electric field gradients (10 atoms, 784 k-points): 61 s on 4 vCPUs (AMD EPYC).", "r²SCAN single point (10 atoms, 384 k-points): 45 s on 4 vCPUs (AMD EPYC).", "Together these used 15 vCPU-minutes."]}}